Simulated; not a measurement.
{"material": "amorphous SiO₂/largely crystalline HfO₂ with an oxide layer of 75% Tm and 25% C", "family": "dipole layers between amorphous silica and largely crystalline hafnia", "design": {"dopant": "Tm", "codopant": "C", "share": 25}, "added_cations_1e14_per_cm2": {"C": 1.81, "Tm": 5.44}, "method": "Learned potentials made this structure. NEP89 quenched the two films, and PET-MAD relaxed them, and then, with every mass set to 25 u, melted the middle of the stack at 5000 K, held it at 3200 K for 4.5 ps, cooled it to 1400 K in 9 ps and then to 100 K, and relaxed it. r²SCAN in our DFT code at 500 eV (PAW, Γ point, dipole correction) then relaxed it for up to 12 steps, towards 0.12 eV/Å. Atoms tagged 0 stayed where the potentials put them, and those tagged 2 moved as one body. The undoped stacks' and crystalline oxides' values were calculated beforehand in our DFT code, with the same PAW files. A threshold shift is the vacuum step of a blank, which is the same stack with a layer of HfO₂, less this stack's. The learned potential is poor for open 4f shells, so it melted Lu in place of Tm, and only the DFT relaxation tells the two apart. There Tm is trivalent, with its 4f electrons held in the core, so their levels are left out of the gap. In trials with C alone, no chain of bonds joined the silica to the hafnia in 12 of 16 cells. The shift of such a cell is that of two separate faces with the oxide between them, and not of a bonded gate stack. About half of the carbon was free CO₂.", "check_against_measurements": "This method missed its check: for six elements, differences between mean shifts were 0.32 V off, where 0.25 was allowed and predicting no change gives 0.44. That supports a large change's direction, and not its size. The other quantities are unchecked. No measured shift was compared for C. No measured shift was compared for Tm.", "limits": "There is no silicon channel, gate metal or fixed charge, and the layer was put at the interface by hand. The potentials have no explicit long-range electrostatics. PET-MAD's energies favour large dipoles more than r²SCAN's do, so it probably exaggerates differences between layers. The slab's free faces can set its gap. The melt's height is fixed by an assumed volume for each oxide, which the added thickness mostly repeats.", "note": "This is one small glass. Its step scatters from glass to glass by 0.6 to 1.2 V, depending on the layer, so only the mean of many is a prediction. A state's shares are as our DFT code divides it among the atoms, and another division would give other shares.", "caution": "Some of these results are doubtful; see the notes after them.", "zero_of_the_shifts": "The blank only adds HfO₂ to HfO₂, which should shift nothing, yet its vacuum step lies 0.26 ± 0.05 V from that of the stack with no layer, for an unknown cause. So the zero of these shifts is unsure by about that much, and those from the blank were mostly more negative than the measured ones.", "threshold_shift_of_all_cells_V": {"mean": -0.318, "standard_error": 0.092, "cells": 124, "mean_from_the_stack_with_no_layer": -0.047}, "r2SCAN": {"vacuum_step_hafnia_less_silica_eV": -1.263, "slab_gap_eV": 3.813, "highest_filled_state_shares": {"O": 0.95, "Si": 0.02, "Hf": 0.0, "Tm": 0.02, "C": 0.0}, "lowest_empty_state_shares": {"O": 0.4, "Si": 0.0, "Hf": 0.6, "Tm": 0.0, "C": 0.0}, "threshold_shift_V": -0.102, "largest_force_left_eV_per_angstrom": 0.074, "dopants": {"C": {"effective_coordination_number": 2.92, "oxygen_bond_angstrom": 1.281, "share_of_its_oxygens_on_Si": 0.0, "share_of_its_oxygens_on_Hf": 0.83}, "Tm": {"effective_coordination_number": 5.25, "oxygen_bond_angstrom": 2.187, "share_of_its_oxygens_on_Si": 0.48, "share_of_its_oxygens_on_Hf": 0.44}}, "Si_O_Si_bridges": 41, "oxygens_on_one_Si": 13, "O_O_bonds": 0}, "structure_from_the_learned_potentials": {"cell_angstrom": [10.5, 10.5, 30.0], "elements": "O O O O O Si Si O Si Si Si Si O O O O O O Si O O O Si O Si Si O Si Si O O O O O O Si O O O O Si O O O O Si Si Si O O O Si Si Si O O O O O O O Si O O O Si O O Si Si O O Hf O O O Hf Hf O O O O Hf O O Hf O O Hf O Hf O O O Hf O O O O O Hf Hf O O O O O O O Hf O O O O O O O Hf Hf Hf Hf O O O O O Hf O O Hf Hf O O Hf Hf O O Hf Hf O Hf Hf O O Tm Tm C O O Tm O O O O Tm O C O O Tm O O O Tm O", "tags": "000111011101001011000011101100111010001100010100101011000010011110001111122112112121112111222211122221122222211211121122211122222212112112111221111111111111111111111", "positions_angstrom": [[0.65, 7.372, 8.922], [7.923, 1.244, 9.151], [8.606, 9.774, 6.138], [0.366, 3.088, 12.792], [2.789, 7.855, 13.651], [7.392, 7.274, 10.241], [7.054, 9.508, 6.58], [8.02, 2.558, 15.339], [8.319, 2.778, 9.482], [8.018, 1.038, 15.989], [3.577, 5.791, 7.513], [3.199, 1.28, 15.017], [9.646, 9.429, 8.445], [1.666, 3.479, 5.586], [8.906, 7.853, 10.426], [0.365, 2.667, 7.684], [9.579, 0.792, 16.131], [2.692, 6.402, 11.417], [6.63, 6.561, 7.316], [2.725, 1.775, 7.207], [2.504, 6.864, 6.914], [7.392, 6.573, 8.76], [3.723, 9.168, 13.56], [5.485, 6.274, 18.521], [6.682, 9.524, 13.916], [6.426, 0.661, 8.888], [5.506, 0.371, 10.172], [7.553, 4.537, 11.625], [10.016, 9.482, 6.877], [9.395, 3.806, 5.813], [7.222, 3.459, 10.477], [7.096, 6.086, 11.315], [1.924, 1.078, 11.784], [0.58, 0.2, 6.694], [4.144, 9.446, 11.978], [1.262, 1.297, 7.697], [8.175, 3.65, 8.126], [7.003, 2.709, 5.887], [6.926, 0.85, 17.244], [0.991, 4.571, 10.584], [0.353, 3.848, 6.537], [1.536, 0.612, 9.126], [5.041, 6.431, 7.604], [9.726, 2.689, 10.299], [3.737, 4.37, 6.767], [3.311, 6.421, 12.949], [5.783, 1.675, 6.196], [3.136, 2.977, 6.202], [7.158, 0.185, 14.908], [4.432, 2.27, 5.469], [4.882, 6.681, 12.883], [7.929, 3.869, 6.539], [2.569, 5.062, 10.496], [1.337, 0.246, 10.655], [6.676, 9.743, 8.153], [6.801, 7.912, 6.411], [5.627, 1.62, 7.83], [6.175, 0.134, 5.754], [5.122, 9.209, 14.461], [0.434, 5.36, 7.154], [0.163, 8.031, 6.461], [10.172, 8.459, 9.641], [0.515, 9.377, 10.733], [6.556, 10.246, 12.455], [4.267, 2.204, 14.159], [0.928, 6.899, 7.367], [2.892, 5.455, 8.944], [7.207, 5.324, 6.429], [5.6, 9.691, 11.285], [10.373, 3.753, 11.406], [9.147, 4.744, 11.764], [6.868, 4.207, 13.022], [10.236, 7.742, 19.03], [1.531, 0.095, 22.518], [10.276, 8.2, 24.528], [10.359, 1.275, 20.86], [6.473, 2.434, 18.698], [3.278, 1.511, 23.002], [1.46, 8.383, 17.899], [0.065, 9.284, 20.272], [6.78, 0.141, 24.473], [1.565, 1.128, 18.719], [10.276, 6.76, 23.005], [2.821, 5.097, 13.746], [3.202, 9.256, 20.381], [8.466, 5.316, 20.402], [5.027, 7.874, 22.715], [8.46, 9.028, 19.087], [8.669, 0.154, 20.296], [7.111, 3.987, 19.886], [5.028, 9.348, 24.103], [8.539, 5.346, 22.519], [3.278, 0.142, 24.475], [8.525, 7.872, 22.717], [3.234, 2.383, 18.336], [3.296, 1.309, 20.889], [10.054, 4.043, 20.312], [6.774, 8.2, 24.531], [5.027, 2.626, 22.711], [6.779, 5.39, 24.474], [5.028, 4.097, 24.102], [1.678, 10.469, 20.417], [5.692, 5.263, 15.235], [10.281, 5.391, 24.478], [3.278, 5.392, 24.476], [3.279, 8.202, 24.529], [8.539, 0.094, 22.519], [1.53, 5.344, 22.519], [10.28, 0.14, 24.476], [1.443, 5.201, 20.428], [0.137, 3.432, 17.262], [8.528, 2.623, 22.716], [6.483, 8.448, 16.831], [8.604, 6.47, 18.735], [4.843, 1.017, 18.722], [1.527, 7.873, 22.718], [3.529, 8.803, 17.24], [4.798, 10.423, 20.48], [3.276, 6.762, 23.004], [6.775, 6.761, 23.005], [1.528, 9.347, 24.104], [5.872, 3.338, 17.054], [1.917, 3.507, 19.516], [1.834, 2.137, 14.942], [5.033, 0.098, 22.518], [10.28, 2.95, 24.526], [8.528, 9.346, 24.104], [6.776, 2.952, 24.528], [1.531, 2.623, 22.714], [1.53, 4.096, 24.103], [6.892, 7.692, 18.573], [3.28, 2.951, 24.528], [3.183, 6.12, 20.791], [1.232, 5.111, 16.879], [6.777, 1.513, 23.003], [10.289, 6.634, 20.828], [5.666, 9.208, 19.108], [8.531, 4.096, 24.103], [5.266, 9.978, 17.187], [6.771, 0.927, 20.741], [0.017, 2.531, 19.063], [10.279, 1.51, 23.002], [5.029, 5.347, 22.517], [6.86, 6.607, 20.859], [5.12, 5.244, 20.344], [6.084, 3.259, 14.784], [9.713, 5.825, 15.435], [3.411, 3.853, 11.109], [2.901, 10.381, 14.243], [2.602, 3.135, 12.9], [2.916, 3.952, 17.03], [8.593, 5.868, 14.952], [0.887, 5.975, 18.651], [6.265, 8.388, 10.556], [10.276, 2.59, 15.088], [2.723, 6.764, 16.923], [2.56, 7.99, 17.365], [4.637, 3.446, 19.313], [3.792, 1.047, 16.52], [6.686, 6.357, 13.755], [8.624, 1.723, 18.998], [0.085, 4.853, 15.1], [10.219, 6.594, 16.349], [4.667, 5.202, 16.95], [7.556, 8.236, 13.819]]}, "structure_after_r2SCAN": {"cell_angstrom": [10.5, 10.5, 30.0], "elements": "O O O O O Si Si O Si Si Si Si O O O O O O Si O O O Si O Si Si O Si Si O O O O O O Si O O O O Si O O O O Si Si Si O O O Si Si Si O O O O O O O Si O O O Si O O Si Si O O Hf O O O Hf Hf O O O O Hf O O Hf O O Hf O Hf O O O Hf O O O O O Hf Hf O O O O O O O Hf O O O O O O O Hf Hf Hf Hf O O O O O Hf O O Hf Hf O O Hf Hf O O Hf Hf O Hf Hf O O Tm Tm C O O Tm O O O O Tm O C O O Tm O O O Tm O", "tags": "000111011101001011000011101100111010001100010100101011000010011110001111122112112121112111222211122221122222211211121122211122222212112112111221111111111111111111111", "positions_angstrom": [[0.65, 7.372, 8.922], [7.923, 1.244, 9.151], [8.606, 9.774, 6.138], [0.373, 2.992, 12.773], [2.904, 7.759, 13.705], [7.419, 7.261, 10.24], [7.054, 9.508, 6.58], [8.255, 2.433, 15.403], [8.363, 2.768, 9.471], [8.256, 0.84, 15.825], [3.577, 5.791, 7.513], [3.372, 1.197, 14.875], [9.646, 9.429, 8.445], [1.666, 3.479, 5.586], [8.914, 7.873, 10.422], [0.365, 2.667, 7.684], [9.804, 0.522, 15.774], [2.764, 6.333, 11.474], [6.63, 6.561, 7.316], [2.725, 1.775, 7.207], [2.504, 6.864, 6.914], [7.392, 6.573, 8.76], [3.805, 9.078, 13.524], [5.847, 6.023, 18.341], [6.786, 9.507, 13.742], [6.426, 0.661, 8.888], [5.445, 0.34, 10.117], [7.762, 4.567, 11.598], [10.016, 9.482, 6.877], [9.395, 3.806, 5.813], [7.328, 3.466, 10.509], [7.198, 6.082, 11.343], [2.017, 1.075, 11.734], [0.58, 0.2, 6.694], [4.176, 9.31, 11.93], [1.262, 1.297, 7.697], [8.175, 3.65, 8.126], [7.003, 2.709, 5.887], [7.234, 0.533, 17.091], [1.298, 4.28, 10.679], [0.353, 3.848, 6.537], [1.536, 0.612, 9.126], [5.041, 6.431, 7.604], [9.799, 2.636, 10.245], [3.737, 4.37, 6.767], [3.378, 6.313, 13.019], [5.783, 1.675, 6.196], [3.136, 2.977, 6.202], [7.264, 0.24, 14.663], [4.432, 2.27, 5.469], [4.962, 6.498, 12.973], [7.929, 3.869, 6.539], [2.778, 5.017, 10.514], [1.379, 0.222, 10.645], [6.676, 9.743, 8.153], [6.801, 7.912, 6.411], [5.627, 1.62, 7.83], [6.175, 0.134, 5.754], [5.248, 9.192, 14.376], [0.434, 5.36, 7.154], [0.163, 8.031, 6.461], [10.181, 8.466, 9.639], [0.54, 9.371, 10.733], [6.574, 10.245, 12.31], [4.416, 2.089, 13.966], [0.928, 6.899, 7.367], [2.892, 5.455, 8.944], [7.207, 5.324, 6.429], [5.585, 9.64, 11.198], [10.486, 3.661, 11.36], [9.362, 4.81, 11.536], [7.28, 4.19, 13.064], [10.543, 7.386, 18.741], [1.868, -0.288, 22.309], [10.612, 7.818, 24.319], [10.699, 0.928, 20.649], [6.762, 2.122, 18.514], [3.615, 1.129, 22.793], [1.814, 8.113, 17.747], [0.366, 8.955, 19.989], [7.116, -0.241, 24.264], [1.891, 0.817, 18.514], [10.613, 6.378, 22.796], [2.781, 5.016, 13.814], [3.535, 8.905, 20.139], [8.791, 5.019, 20.179], [5.363, 7.492, 22.506], [8.771, 8.714, 18.808], [9.016, -0.188, 20.052], [7.457, 3.681, 19.625], [5.364, 8.965, 23.894], [8.875, 4.964, 22.31], [3.614, -0.24, 24.266], [8.861, 7.49, 22.508], [3.546, 2.094, 18.189], [3.629, 0.935, 20.679], [10.375, 3.732, 20.103], [7.11, 7.818, 24.322], [5.364, 2.243, 22.502], [7.116, 5.008, 24.265], [5.364, 3.715, 23.893], [1.997, 10.108, 20.184], [5.878, 4.983, 15.136], [10.617, 5.009, 24.269], [3.614, 5.01, 24.267], [3.615, 7.82, 24.32], [8.875, -0.288, 22.31], [1.866, 4.962, 22.31], [10.616, -0.242, 24.267], [1.772, 4.884, 20.221], [0.443, 3.199, 17.085], [8.865, 2.241, 22.507], [6.732, 8.216, 16.465], [8.893, 6.151, 18.503], [5.125, 0.691, 18.515], [1.864, 7.49, 22.509], [3.821, 8.56, 16.972], [5.128, 10.062, 20.25], [3.613, 6.38, 22.795], [7.112, 6.379, 22.796], [1.865, 8.965, 23.895], [6.028, 2.996, 16.893], [2.24, 3.152, 19.414], [2.037, 2.109, 14.832], [5.369, -0.284, 22.309], [10.616, 2.568, 24.317], [8.865, 8.964, 23.895], [7.113, 2.569, 24.318], [1.867, 2.241, 22.505], [1.867, 3.714, 23.894], [7.227, 7.446, 18.175], [3.617, 2.568, 24.319], [3.517, 5.789, 20.596], [1.522, 4.881, 16.604], [7.114, 1.131, 22.794], [10.612, 6.305, 20.594], [5.992, 8.897, 18.812], [8.868, 3.714, 23.894], [5.506, 9.74, 16.925], [7.1, 0.583, 20.513], [0.348, 2.23, 18.874], [10.616, 1.127, 22.793], [5.366, 4.965, 22.308], [7.204, 6.242, 20.709], [5.483, 4.949, 20.155], [6.326, 3.011, 14.645], [9.821, 5.853, 15.556], [3.76, 3.918, 11.123], [2.974, 10.303, 14.144], [2.707, 3.068, 12.773], [3.152, 3.708, 16.945], [8.647, 6.066, 15.276], [1.255, 5.637, 18.426], [6.248, 8.334, 10.493], [10.436, 2.459, 14.968], [3.041, 6.508, 16.711], [2.874, 7.73, 17.153], [4.964, 3.118, 19.2], [4.028, 0.88, 16.331], [6.833, 6.298, 13.813], [8.982, 1.38, 18.777], [0.003, 4.809, 15.08], [10.552, 6.562, 16.375], [4.905, 4.925, 16.863], [7.659, 8.227, 13.594]]}, "notes_on_the_results": {"known_limit": "Where our DFT code holds a lanthanide's 4f shell in the core, it uses pslibrary's PAW files with an added f projector. That projector was set by agreement with VASP, so a repeat in VASP isn't wholly independent. "}, "run_times": ["melt and quench of 2 cells with the learned potential PET-MAD, 64 runs (165 atoms): 2,733 to 6,020 s each on 4 vCPUs (AMD EPYC).", "r²SCAN relaxation in our DFT code, 126 runs (165 atoms): 150 to 1,183 s each on 16 vCPUs (AMD EPYC, Intel Xeon).", "HSE06 single point in our DFT code, 4 runs (165 atoms): 540 to 1,807 s each on 16 vCPUs (AMD EPYC, Intel Xeon)."]}